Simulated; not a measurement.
{"material": "amorphous La₆₉Sr₃₁ oxide", "family": "amorphous high-κ oxides", "design": {"base": "La", "second": "Sr", "second_percent": 31, "third": null, "third_percent": 0, "fourth": null, "fourth_percent": 0, "nitrogen": 0}, "nominal_atomic_percent": {"La": 29.42, "O": 57.36, "Sr": 13.22}, "method": "One cell of this glass, which learned potentials quenched from the melt and DFT then relaxed. One cell's values scatter about the glass's. Springs kept the hot anions from pairing. So fast a quench leaves more disorder than a real glass has, and the composition may really crystallise or unmix. VASP then calculated the cells in r²SCAN+rVV10 at one k-point, without spin. A cell counts as relaxed if no force is over 0.15 eV/Å. A learned potential proposes how the ions follow a strain or a field, and directions in which it slides are pinned. That can leave one cell's modulus a fifth too high. The moduli are Voigt's averages, an upper bound. Neighbours are counted within 1.32 times the cation's usual distance to its three nearest anions, and their means are over the cations. The mean bond length averages each kind of bond's median. The formation energy is from the elements' crystals and molecules, whose runs had their own cutoff and k-meshes, with no correction. The electrons' responses are plain r²SCAN's. The spectrum is of independent electrons on a finer mesh, with the empty bands raised by HSE06's shift. Tauc's line is fitted where α is 30,000 to 200,000 per cm, and no gap is given where it ends well below the cells' lowest transitions. The index is at 633 nm, from ε∞ in a finite field, with that spectrum's dispersion.", "check_against_measurements": {"summary": "Against measurements on dense films and bulk glasses of oxides and oxynitrides, this method's mean error, and its root-mean-square error in a change, were: density 1% low and 5% (45 cases); Young's modulus 18% low and 21% (29 cases); index 1% high and 3% (34 cases); dielectric constant κ 3% low and 37% (76 cases); Tauc gap 13% low and 23% (31 cases, and 1 with no value). Over amorphous materials of all sorts, they were 1% high and 2% for 50 bond lengths, and 1% high and 13% for 53 coordination numbers. No formation energy or thermal conductivity was compared.", "properties": {"density": {"bar": "met", "least_change_taken_as_resolved": "12%"}, "Young's modulus": {"bar": "missed, with an error in a change of 21% (23% among films), against a bar of 11% and 64% for predicting no change", "least_change_taken_as_resolved": "26%"}, "refractive index": {"bar": "missed, with an error in a change of 4.1% among films, against a bar of 3.5% and 19% for predicting no change", "least_change_taken_as_resolved": "7%"}, "dielectric constant κ": {"bar": "missed, with an error in a change of 37% (45% among films), against a bar of 15% and 90% for predicting no change", "least_change_taken_as_resolved": "57%"}, "Tauc gap": {"bar": "missed, with an error in a change of 23%, against a bar of 9% and 39% for predicting no change", "least_change_taken_as_resolved": "26%"}, "mean bond length": {"bar": "missed, with an error in a change of 2.7% among films, against a bar of 2% and 22% for predicting no change", "least_change_taken_as_resolved": "4%"}, "mean coordination number": {"bar": "missed, with an error in a change of 13% (15% among films), against a bar of 10% and 69% for predicting no change", "least_change_taken_as_resolved": "17%"}}}, "known_limit": "In the comparison with measurements, five of nine films with much La or Zr had a calculated κ of 1.6 to 1.8 times the measured one, though two of LaLuO₃ had a third too little. So a rise in κ that comes from adding either may not be real.", "atoms_in_the_cell": {"La": 30, "O": 58, "Sr": 13}, "density_g_per_cm3": 5.604, "youngs_modulus_gpa": 77.39, "mean_coordination": 5.837, "mean_bond_length_angstrom": 2.461, "formation_energy_ev_per_atom": -3.445, "static_dielectric_constant": 21.9, "refractive_index": 2.001, "tauc_gap_ev": 4.447, "bulk_modulus_gpa": 71.018, "shear_modulus_gpa": 29.35, "electronic_dielectric_constant": 3.871, "hse06_gap_between_levels_at_gamma_ev": 4.178, "failures": [], "structure_from_the_learned_potential": {"cubic_cell_side_angstrom": 12.285, "positions_angstrom": {"La": [[6.306, 2.592, 8.577], [8.58, 11.456, 7.957], [0.43, 12.124, 9.736], [10.956, 1.599, 6.209], [11.457, 8.447, 9.711], [5.787, 8.796, 11.057], [10.09, 10.308, 4.213], [8.737, 4.083, 6.255], [9.832, 2.226, 9.541], [11.767, 4.452, 3.876], [7.464, 7.614, 4.821], [5.48, 1.905, 2.472], [4.526, 11.651, 8.807], [8.966, 5.624, 10.629], [0.961, 0.989, 3.482], [2.842, 4.259, 1.776], [12.127, 5.758, 0.106], [5.267, 6.041, 8.465], [6.124, 4.544, 12.075], [9.338, 7.909, 1.274], [5.191, 4.377, 5.215], [6.757, 0.831, 5.39], [0.004, 2.268, 0.13], [2.265, 7.162, 6.05], [9.528, 11.05, 11.34], [0.939, 10.618, 6.332], [2.702, 1.962, 6.468], [0.528, 7.828, 3.04], [3.696, 11.483, 0.366], [6.714, 10.525, 2.419]], "O": [[7.83, 3.366, 10.329], [2.624, 8.24, 3.95], [10.07, 6.676, 8.676], [10.426, 7.257, 11.579], [1.688, 3.973, 11.881], [11.159, 9.346, 2.155], [4.967, 2.141, 6.648], [0.703, 3.223, 2.284], [5.162, 1.057, 10.069], [6.321, 11.744, 7.17], [0.825, 6.924, 10.574], [11.484, 0.74, 1.863], [8.376, 1.707, 7.185], [10.904, 0.395, 8.176], [1.622, 0.678, 11.738], [8.989, 9.342, 6.232], [6.346, 7.429, 6.874], [6.69, 4.452, 7.25], [11.029, 6.087, 2.216], [9.993, 3.015, 4.398], [4.48, 2.873, 0.579], [4.826, 9.536, 1.078], [0.519, 10.206, 8.521], [5.383, 12.196, 3.778], [4.199, 7.479, 9.95], [7.44, 2.755, 1.363], [4.574, 5.778, 0.806], [6.975, 3.001, 4.37], [8.351, 0.276, 9.98], [0.629, 2.564, 5.326], [11.68, 12.076, 4.909], [8.436, 8.934, 3.158], [10.937, 0.892, 11.094], [6.272, 9.833, 9.121], [2.391, 0.845, 8.463], [2.318, 0.033, 5.325], [3.632, 5.41, 6.703], [4.868, 4.177, 9.966], [5.758, 0.019, 0.978], [12.054, 9.118, 5.049], [1.712, 6.395, 1.446], [0.445, 6.246, 4.844], [9.248, 5.932, 4.997], [3.781, 3.192, 3.688], [2.205, 11.54, 2.238], [3.05, 9.465, 6.908], [8.049, 5.88, 0.596], [9.473, 9.878, 9.43], [7.0, 6.778, 10.103], [10.649, 3.582, 7.635], [11.749, 10.352, 11.149], [3.705, 10.416, 10.566], [11.007, 4.067, 10.882], [8.006, 9.734, 0.277], [5.698, 9.173, 4.116], [6.155, 5.956, 3.755], [0.66, 7.297, 7.7], [8.377, 11.997, 3.819]], "Sr": [[12.12, 5.203, 8.758], [9.301, 1.53, 2.661], [3.553, 10.6, 4.011], [4.512, 7.529, 2.536], [2.352, 8.742, 9.213], [0.189, 11.002, 1.013], [10.9, 7.375, 6.261], [8.101, 4.729, 2.798], [6.938, 1.275, 11.673], [8.094, 8.168, 8.371], [3.251, 2.408, 10.742], [5.43, 9.542, 6.554], [2.944, 6.106, 11.367]]}}, "structure_relaxed_by_dft": {"cubic_cell_side_angstrom": 12.27, "positions_angstrom": {"La": [[6.288, 2.553, 8.547], [8.514, 11.434, 7.984], [0.441, 12.09, 9.742], [10.934, 1.597, 6.191], [11.454, 8.439, 9.711], [5.825, 8.816, 11.06], [10.069, 10.291, 4.182], [8.743, 4.108, 6.28], [9.843, 2.218, 9.525], [11.745, 4.448, 3.888], [7.425, 7.604, 4.829], [5.478, 1.887, 2.463], [4.474, 11.644, 8.802], [8.977, 5.599, 10.614], [0.964, 1.0, 3.478], [2.843, 4.226, 1.752], [12.14, 5.743, 0.094], [5.283, 6.031, 8.476], [6.141, 4.534, 12.075], [9.327, 7.878, 1.259], [5.164, 4.351, 5.224], [6.771, 0.831, 5.362], [0.015, 2.256, 0.131], [2.259, 7.162, 6.047], [9.514, 11.031, 11.347], [0.903, 10.614, 6.331], [2.683, 1.967, 6.442], [0.513, 7.809, 3.027], [3.702, 11.501, 0.356], [6.696, 10.494, 2.414]], "O": [[7.839, 3.356, 10.266], [2.602, 8.219, 3.942], [10.058, 6.649, 8.65], [10.432, 7.229, 11.555], [1.688, 3.972, 11.841], [11.125, 9.346, 2.153], [4.958, 2.186, 6.594], [0.683, 3.237, 2.269], [5.133, 1.032, 10.085], [6.268, 11.817, 7.195], [0.854, 6.911, 10.564], [11.468, 0.728, 1.867], [8.389, 1.703, 7.156], [10.948, 0.418, 8.162], [1.625, 0.684, 11.738], [8.955, 9.362, 6.228], [6.321, 7.456, 6.887], [6.68, 4.441, 7.242], [11.044, 6.099, 2.204], [9.954, 3.011, 4.379], [4.451, 2.828, 0.574], [4.806, 9.521, 1.084], [0.553, 10.18, 8.532], [5.366, 12.161, 3.788], [4.22, 7.479, 9.957], [7.416, 2.778, 1.339], [4.593, 5.743, 0.831], [6.932, 2.982, 4.34], [8.341, 0.281, 9.984], [0.623, 2.587, 5.302], [11.65, 12.062, 4.894], [8.409, 8.889, 3.153], [10.938, 0.881, 11.09], [6.307, 9.86, 9.106], [2.36, 0.92, 8.486], [2.302, 0.028, 5.322], [3.626, 5.41, 6.734], [4.882, 4.162, 9.965], [5.798, 0.003, 0.971], [12.031, 9.11, 5.042], [1.738, 6.391, 1.439], [0.435, 6.251, 4.844], [9.235, 5.931, 4.999], [3.765, 3.16, 3.664], [2.215, 11.556, 2.225], [3.038, 9.457, 6.888], [8.075, 5.847, 0.603], [9.465, 9.867, 9.437], [7.01, 6.78, 10.111], [10.666, 3.59, 7.621], [11.735, 10.313, 11.153], [3.667, 10.421, 10.56], [11.004, 4.046, 10.865], [7.957, 9.676, 0.258], [5.669, 9.139, 4.124], [6.152, 5.932, 3.766], [0.653, 7.298, 7.696], [8.363, 11.979, 3.769]], "Sr": [[12.133, 5.203, 8.754], [9.294, 1.521, 2.616], [3.528, 10.572, 4.001], [4.485, 7.51, 2.524], [2.373, 8.714, 9.199], [0.189, 10.991, 1.015], [10.889, 7.37, 6.259], [8.084, 4.719, 2.821], [6.919, 1.289, 11.645], [8.097, 8.157, 8.37], [3.231, 2.42, 10.687], [5.423, 9.57, 6.549], [2.977, 6.103, 11.368]]}}, "run_times": ["melt and quench on the learned potential PET-MAD-S 1.6 (with VASP's single points, to correct its pressure), 6 runs (101 to 103 atoms): 8,619 to 22,891 s each on 4 vCPUs (AMD EPYC).", "r²SCAN+rVV10 relaxation in VASP, 5 runs (101 to 103 atoms): 791 to 1,889 s each on 16 vCPUs (AMD EPYC, Intel Xeon).", "r²SCAN response to a field in VASP, 3 runs (101 to 103 atoms): 4,173 to 5,760 s each on 16 vCPUs (AMD EPYC).", "r²SCAN+rVV10 force constants in VASP, 3 runs (101 to 103 atoms): 1,142 to 1,441 s each on 16 vCPUs (Intel Xeon).", "r²SCAN+rVV10 elastic constants in VASP, 5 runs (101 to 103 atoms): 2,040 to 2,819 s each on 16 vCPUs (AMD EPYC, Intel Xeon).", "HSE06 levels in VASP, 3 runs (101 to 103 atoms): 634 to 954 s each on 16 vCPUs (AMD EPYC).", "r²SCAN optical spectrum in VASP, 3 runs (101 to 103 atoms): 1,880 to 2,337 s each on 16 vCPUs (AMD EPYC).", "r²SCAN response to a field in VASP (again, by damped steps, as the Born charges had missed their sum rule), 2 runs (101 to 103 atoms): 6,143 to 6,971 s each on 16 vCPUs (AMD EPYC)."]}